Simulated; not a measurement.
{"formula": "TaV5Ir2", "space_group": "P-4m2", "property": "Mössbauer parameters", "of": {"nucleus": "193Ir"}, "method": {"name": "r²SCAN", "program": "dft", "known_error": "These runs use's own PAW data, which differ from the ground state's."}, "notes": ["Spin–orbit coupling is left out, which can move the gradients at and beside Ta and Ir. In our tests it moved some heavy elements' by next to nothing, and Bi's in Bi₂Se₃ by over half."], "values": {"sites": {"Ir": {"isomer_shift_mm_per_s": 2.21, "quadrupole_splitting_mm_per_s": -0.53, "Vzz_1e21_V_per_m2": -3.41, "asymmetry": 0.1, "Vzz_axis": "at right angles to c"}}}, "structure": {"cell": {"a": 4.811, "c": 4.871}, "sites": [["Ta", "1a", 0, 0, 0], ["V", "1d", 0, 0, 0.5], ["V", "4k", 0.2513, 0.5, 0.253], ["Ir", "2g", 0, 0.5, 0.7448]], "relaxed_in": "r²SCAN", "starting_structure": "a calculated one from the Open Quantum Materials Database"}, "ground_state": {"method": "r²SCAN", "program": "dft", "energy_above_hull_meV_per_atom": 31, "magnetic_order": "none"}, "notes_on_the_results": {"notes": ["The parameters are for atoms at rest. Velocities are for the γ ray of 73 keV. The splitting has the sign of eQVzz, for the ground level's tabulated quadrupole moment Q of +751 mb (Stone, IAEA, INDC(NDS)-0833, 2021).", "By Löwdin's projections in the DFT code, Ir's d orbitals hold 7.85 electrons, and dxy + dx²−y² − (dxz + dyz)/2 − dz² is 0.00, with z along the axis of Vzz. These counts move charge from anions to cations, so they compare only between sites with like neighbours, and to about 0.03 electron. A positive imbalance makes Vzz more positive, but uneven p orbitals, which aren't counted, often outweigh it.", "The isomer shift is against Ir metal, from the density at the nucleus by a straight line that is fitted to the measured shifts of 7 sites. So few sites make the known error itself unsure, and five of them are complex ions, which we calculated in salts of our own choice."]}, "run_times": {"this_property": ["r²SCAN single point with electric field gradients (8 atoms, 3,528 k-points): 3.3 min on 4 vCPUs (Intel Xeon).", "r²SCAN single point with electric field gradients on a coarser k-mesh as a check (8 atoms, 1,694 k-points): 3.3 min on 4 vCPUs (Intel Xeon).", "r²SCAN single point (8 atoms, 700 k-points): 25 s on 4 vCPUs (AMD EPYC).", "Together these used 28 vCPU-minutes."]}}